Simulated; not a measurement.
{"formula": "Sr2PtAu2", "space_group": "C2/m", "property": "relaxed structure and formation energy", "method": {"name": "r²SCAN", "program": "our DFT code", "known_error": "On alloys and other crystals with few anions or none in our tests, it missed measured formation enthalpies by 0.05 eV per atom and volumes by 1.5% on average. Its competing phases and elements may have used any of our builds. Put on one zero, their energies agreed within 0.13 meV per atom in nine of ten, but about one magnetic run in fifty ended in another state."}, "notes": ["A learned potential took the relaxation's first steps, and DFT finished it. No distortion of lower symmetry was looked for, except any that an order of spins or orbitals brings, so the crystal may be unstable against one.", "The values with spin–orbit coupling rest on a further run, with no atom moved. All the others leave it out. In our tests on six compounds, our DFT code and VASP differed by 0.01 eV per atom on average in the coupling's effect on the formation energy.", "The hull is built from a list of measured and predicted phases of these elements, in the same method. Most of those were relaxed by a learned potential and then loosely by DFT, which in a few left the potential's cell as it was.", "In our tests the cohesive energies of 22 transition metals missed by 0.4 eV per atom on average, and a compound carries its elements' errors in proportion.", "The states at the Fermi level are averaged over about 0.1 eV.", "A label such as Sr1 counts that element's sites, in the structure's order.", "The formation energy is relative to fcc Sr (ferromagnetic in r²SCAN, unlike the real metal; the moments lower that metal by about 8 meV per Sr atom), fcc Pt and fcc Au.", "Our list of phases has no other structure of this formula, so none was compared."], "structure": {"cell": {"a": 11.382, "b": 4.424, "c": 11.99, "beta": 118}, "sites": [["Sr", "4i", 0.053, 0, 0.3615], ["Sr", "4i", 0.1977, 0, 0.1133], ["Pt", "4i", 0.2738, 0, 0.6894], ["Au", "4i", 0.3695, 0, 0.4161], ["Au", "4i", 0.4785, 0, 0.112]], "relaxed_in": "r²SCAN", "before_relaxation": {"source": "a calculated one from the Alexandria database", "space_group": "C2/m", "cell": {"a": 11.515, "b": 4.434, "c": 12.107, "beta": 117.74}, "sites": [["Sr", "4i", 0.0543, 0, 0.3621], ["Sr", "4i", 0.1965, 0, 0.1129], ["Pt", "4i", 0.2754, 0, 0.6917], ["Au", "4i", 0.3704, 0, 0.4148], ["Au", "4i", 0.4765, 0, 0.1123]]}}, "values": {"formation_energy_eV_per_atom": -0.808, "energy_above_hull_meV_per_atom": 44, "cohesive_energy_eV_per_atom": 4.03, "band_gap_eV": 0.0, "states_at_fermi_level_per_eV_per_atom": 0.31, "unenhanced_sommerfeld_coefficient_mJ_per_K2_per_mol_of_atoms": 0.72, "density_g_per_cm3": 9.52, "volume_Å3_per_atom": 26.65, "magnetic_order": "none", "formation_energy_with_spin_orbit_eV_per_atom": -0.786, "band_gap_with_spin_orbit_eV": 0.0, "states_at_fermi_level_with_spin_orbit_per_eV_per_atom": 0.32, "dimensions_of_bonding": 3, "is_polar": false, "nearest_neighbours_Å": {"Pt–Au": 2.69, "Sr–Pt": 3.14}, "neighbours": {"Sr1": "4 Pt (2 at 3.21, 1 at 3.48 and 1 at 3.54 Å) and 7 Au at 3.25 to 3.49 Å", "Sr2": "2 Pt at 3.14 Å and 6 Au at 3.20 to 3.34 Å", "Pt": "3 Au (2 at 2.69 and 1 at 2.71 Å) and 6 Sr at 3.14 to 3.54 Å", "Au1": "2 Pt at 2.69 Å, 1 Au at 2.69 Å and 6 Sr at 3.22 to 3.35 Å", "Au2": "1 Pt at 2.71 Å, 1 Au at 2.95 Å and 7 Sr at 3.20 to 3.49 Å"}, "lowest_mixture_of_other_formulas": [{"formula": "Sr3Au4", "space_group": "Immm", "share_of_atoms": 0.467, "formation_energy_eV_per_atom": -0.812, "structure_is_by_analogy": true}, {"formula": "Sr2Pt3", "space_group": "Cmce", "share_of_atoms": 0.333, "formation_energy_eV_per_atom": -0.945, "structure_is_from": "OQMD"}, {"formula": "SrAu2", "space_group": "Imma", "share_of_atoms": 0.2, "formation_energy_eV_per_atom": -0.793, "structure_is_from": "the Materials Project"}], "energy_above_that_mixture_meV_per_atom": 44}, "notes_on_the_results": {"notes": ["No lower state came from starting with parallel spins."]}, "run_times": {"relaxation_and_ground_state": ["The learned potential PET-MAD, first guess at the structure, which DFT may not use (10 atoms): 16 s on 4 vCPUs (AMD EPYC).", "Our DFT code, r²SCAN single point, 2 runs (10 atoms): 13 s (40 k-points, spin-polarised) and 15 s (135 k-points, light settings) on 4 vCPUs (AMD EPYC).", "Our DFT code, r²SCAN single point, 3 runs (10 atoms): from 7 s (135 k-points, spin-polarised, light settings) to 12 s (400 k-points) on 16 vCPUs (AMD EPYC), summing to 26 s.", "Our DFT code, r²SCAN relaxation (10 atoms, 180 k-points, 4 steps): 13 s on 16 vCPUs (Intel Xeon).", "Our DFT code, r²SCAN single point with band energies (10 atoms, 200 k-points, bands at 277 k-points): 23 s on 16 vCPUs (AMD EPYC).", "Our DFT code, r²SCAN single point with density of states (10 atoms, 100 k-points, 800-point k-mesh for the density of states): 18 s on 16 vCPUs (Intel Xeon).", "Our DFT code, r²SCAN+SOC single point with density of states (10 atoms, 100 k-points, 800-point k-mesh for the density of states): 48 s on 16 vCPUs (AMD EPYC).", "Together these used 37 vCPU-minutes."]}}